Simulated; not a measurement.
{"fragment": "NCO", "formula": "CNO", "face": "Cu(111)", "about": "Part of a network of reactions for the thermal atomic layer deposition of Cu on itself. The slab was cut from the crystal at rev-vdW-DF2's lattice (a = 3.608 Å), and is 6.2 Å thick, with its lowest 50% of atoms held. In rev-vdW-DF2's tests of this slab with Cl, CO and an adatom, a finer k-mesh than the energies' moved an energy of adsorption by up to 0.02 eV (1.4%), a wider cell (where the site was the same) by 0.03 eV (2.2%), and more held layers by 0.04 eV (3.0%), where the percentages are of those energies' mean size.", "method": "Plane-wave PAW DFT. rev-vdW-DF2 made the structures and vibrations, from starts that learned potentials proposed, and r²SCAN+rVV10, optB88-vdW and RPBE are single points on those structures. optB88-vdW is close kin to rev-vdW-DF2, so their agreement shows little, and RPBE has no dispersion, so it binds large fragments too weakly. A star marks what is adsorbed. Each fragment is alone in its cell on a clean face, where a film that grows is crowded and rough. Energies are electronic, with no zero-point energy unless they say so. The slab is Cu64, with its lowest 32 atoms held, in a cell of 0.90 nm² by 22.5 Å, with a dipole correction. Its k-mesh is 2×2 shifted for structures and 4×4 shifted for energies, which are extrapolated from a Gaussian smearing of 0.2 eV. Each energy had a search for lower electronic states. rev-vdW-DF2's also tested for a magnet, and the other methods have spin only where it found one. Free molecules and solids were relaxed in rev-vdW-DF2 too, in cells and meshes of their own, and each method has one cutoff for them and the slab. Atoms count as bonded within 1.22 times the sum of their covalent radii plus 0.1 Å, and hollows of different stacking aren't told apart. Wavenumbers are with the slab held still, so by the reduced mass the stretch of a bond to one of its atoms is too low, by up to about half where that atom is much the lighter.", "search": "The learned potential PET-MAD relaxed 112 starts, which were made by docking it at random sites. It then tried 64 changes to the lowest. Another learned potential relaxed 144 more starts. DFT relaxed 2 of the proposed structures.", "known_errors": ["Against 9 binding energies of H, O and small molecules on Ru, Rh and Ir, derived from measurements, the mean absolute error was 0.33 eV (29% of the mean size) in rev-vdW-DF2, 0.49 (43%) in r²SCAN+rVV10, 0.33 (29%) in optB88-vdW and 0.29 (25%) in RPBE. In rev-vdW-DF2, all of them were too strong. RPBE's error is mostly that of NH₃ and two alkanes, which it binds too weakly or not at all. In rev-vdW-DF2, 7 differences between them of over 0.2 eV (0.61 on average) were 25% off, and 100% had the right sign. So rev-vdW-DF2 missed our pass mark (0.2 eV and 25%, with differences under 50% off and 85% right in sign). Trends between faces are barely tested. No measured case had a halogen, a precursor or a large ligand, or was on Mo or a compound.", "A random 75 early fragments were searched again, about three times as hard and from another seed. In rev-vdW-DF2 that found a state over 0.1 eV lower (3% of a mean formation energy) in 6 of them, by at most 0.8 eV. The larger ones among them had had about 50 to 65 starts on PET-MAD, where later ones have 112."], "formation_energy_eV": {"reaction": "NH3(g) + CH4(g) + H2O(g) → NCO* + 4.5 H2(g)", "rev-vdW-DF2": 2.19, "r²SCAN+rVV10": 2.31, "optB88-vdW": 2.05, "RPBE": 2.84, "range": "0.79 eV, 34% of their mean size (0.26 eV without RPBE)", "signs": "agree"}, "in_rev-vdW-DF2": {"bonded": "N to 3 Cu", "bonds_to_the_slab_Å": {"N1–Cu(s)": [2.04, 2.04, 2.05]}, "own_bonds_Å": {"N1–C2": 1.23, "C2–O3": 1.18}, "bader_charge_e": -0.58, "bader_charges_e": {"N1": -1.35, "C2": 1.84, "O3": -1.08}, "work_function_eV": {"clean": 5.02, "with_it": 5.31}, "d_band_centre_of_the_bonded_atoms_when_clean_eV": -2.44, "largest_move_of_a_slab_atom_Å": 0.09, "wavenumbers_cm-1": "44 45 202 208 220 587 591 1293 2206", "poses_and_their_eV_above_it_on_the_structures_mesh": [["N to 3 Cu", 0.0], ["N to 3 Cu", 0.03]], "structure_Å": "N1 0.00 0.00 1.41; C2 -0.01 0.00 2.63; O3 -0.01 0.01 3.81; Cu(s) -0.01 -1.53 0.05; Cu(s) -1.34 0.77 0.05; Cu(s) 1.32 0.78 0.05"}, "run_times": ["a search for a fragment's poses with the learned potential PET-MAD (67 atoms): 423 s on 16 vCPUs (Intel Xeon).", "relaxations with a learned potential, and not DFT (67 atoms): 26 s on one shared H100.", "rev-vdW-DF2 relaxation of a slab, 3 runs (64 to 67 atoms): 33 to 130 s each on 16 vCPUs (AMD EPYC, Intel Xeon).", "rev-vdW-DF2 single point on a slab, with a search for lower electronic states, 3 runs (64 to 67 atoms): 61 to 395 s each on 16 vCPUs (AMD EPYC, Intel Xeon).", "r²SCAN+rVV10 single point on a slab, with a search for lower electronic states, 2 runs (64 to 67 atoms): 156 to 427 s each on 16 vCPUs (AMD EPYC, Intel Xeon).", "optB88-vdW single point on a slab, with a search for lower electronic states, 2 runs (64 to 67 atoms): 51 to 214 s each on 16 vCPUs (AMD EPYC, Intel Xeon).", "RPBE single point on a slab, with a search for lower electronic states, 2 runs (64 to 67 atoms): 42 to 64 s each on 16 vCPUs (AMD EPYC, Intel Xeon).", "rev-vdW-DF2 force constants of an adsorbate by finite differences in the DFT code (67 atoms): 338 s on 16 vCPUs (Intel Xeon)."]}